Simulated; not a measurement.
{"subject": "A step of wet etching: the Ge–O bond of Ge(OH)₃–OGe(OH)₃, attacked in water by H₃PO₄, with 1 further water molecule", "context": "The cluster is a free molecule that stands for one site of GeO₂, with no lattice to hold it. The etchant is met in hot phosphoric acid. Clusters and etchants are crossed systematically, so this needn't be a workable etch, and one step's rate isn't a film's etch rate.", "cluster_smiles": "[OH][Ge]([OH])([OH])[O:2][Ge:1]([OH])([OH])[OH]", "etchant_smiles": "[OH:3]P(O)(O)=O", "numbered_atoms": "1 is the centre, 2 leaves it, and 3 or an atom like it attacks. Protons on N, O, S and halogens are free to move, so the names are of the starting forms.", "total_charge": 0, "method": {"search": "A learned potential (OrbMol-v2), with a correction for the solvent that we fitted to DFT, searched at random for the complexes, intermediates and saddles, with protons passing directly or by way of the other molecules. It kept only paths on which the named etchant breaks the named bond, though a water may bind the centre too, and which leave the cluster's other bonds whole. So an attack by another of the molecules, on another bond or on a capping group may be faster. Most of that search ran on a quicker network that we taught to copy the potential, which then refined the lowest. All structures are closed shells, so no path by way of radicals, or of the solid's own electrons and holes, was searched.", "structures_and_vibrations": "B3LYP-D4 in PySCF, in a C-PCM continuum of water with SMD's radii (but at least 2 Å for metals), then converged the lowest candidates, followed each saddle downhill to both its ends by relaxations in short steps, and gave the vibrations, by differences of its forces. Its basis is def2-SVP on H to F, and def2-TZVP on heavier atoms without the main groups' f functions, with diffuse functions on N, chalcogens and halogens. Every structure, vibration and energy here is from DFT or beyond. ", "energies": "Final energies are single points by PySCF, in the def2-TZVPD basis with density fitting, in SMD's continuum of water at 25 °C, with SMD18's radii for Br and I and at least 2 Å for each metal. Elements past Kr have def2's scalar-relativistic core potentials, and there is no other relativity, no spin–orbit coupling and no counterpoise correction. The second continuum is C-PCM, with 1.2 times the van der Waals radii (1.32 Å for H, and at least 2.4 Å for metals) and no surface tensions. The values in a vacuum are on the same structures. There most ions with two or more negative charges don't bind their last electrons, which only the basis holds in. CCSD(T) is a composite estimate of its basis limit in a vacuum, with ωB97M-V's solvation energy added: Hartree–Fock in quadruple zeta, MP2's correlation extrapolated from triple and quadruple zeta (both by PySCF), and Psi4's DLPNO-CCSD(T) less its local MP2 in triple zeta, with its normal cut-offs, but for a tight one on pairs and looser ones on triples. The bases are jun-cc-pV(n+d)Z for H, B to F and Al to Cl, cc-pwCVnZ for the d block, and aug-cc-pwCVnZ less its highest diffuse shell for the heavier p block, with core potentials from Cu on. The d block's outer cores and the heavier p block's d shells are correlated, and other cores are frozen. On 14 small reactions of ours, the local approximation was 0.014 eV (0.6% of their mean size) from canonical CCSD(T) on average, and at most 0.04 eV (3%), and bound every complex a little too weakly.", "charges_and_bond_orders": "Charges, Wiberg's bond orders (both in intrinsic atomic orbitals) and frontier levels are ωB97M-V's in SMD. Atoms are numbered by their lines in that point's own structure, and angles are in degrees.", "free_energies": "A free energy adds to each method's energy the zero-point and thermal terms of a rigid rotor and harmonic oscillator, with Grimme's free-rotor entropy for soft modes, at 1 mol/L. Each state is the lowest arrangement that was found for it, with no symmetry number or entropy of conformers, so values are for one bond. Changes of conformer and of hydrogen bonds, the moves of protons away from an intermediate's centre or within the reactants' and products' complexes, and a metal's uptake of water are all taken to be fast.", "barriers_and_rates": "The barrier is the largest rise in free energy along the path, from the separate reactants, their complex, or any intermediate that is reached before that rise's top. B3LYP-D4, with estimated thermal terms, judges which minima off the path are so reached. But where such a minimum seemed deep enough to raise the barrier, and its way in lay within about 30 kJ/mol of that top, ωB97M-V at 25 °C settles it for all methods. Every method's barrier is along the path that is lowest by ωB97M-V, which needn't be its own lowest. Rates are Eyring's, with no tunnelling or recrossing. The continuum is that of pure water at 25 °C at every temperature, which is a rough stand-in for a hot or concentrated bath, and its own entropy is counted in the energy. Bringing molecules together costs a gas's entropy here, so a barrier from the separate reactants probably grows too fast with temperature, by roughly 15 kJ/mol in 100 K, and these rates give no reliable activation energy."}, "known_errors": "These calculations missed their check against measurements, in every method. On 31 measured rates of molecules in water, ωB97M-V's barriers are 13 kJ/mol (17%) off on average, which is over a hundredfold in rate. It orders 49 of 53 clearly different pairs of molecules' rates rightly, but its differences are about as far off as the measured ones are large. Against 19 etch rates of Si, Ge and their compounds, each taken as one site's barrier, it's 27 kJ/mol (30%) off, and orders only 16 of 21 clear pairs rightly, so it doesn't predict selectivities. Its 22 activation energies are 30 kJ/mol (51%) too low on average. No molecule tested an oxidation, fluoride's attack on Si, or any bond of Si or Ge but Si–O, and nothing tested HfO₂, ZrO₂, a low-k film or any III–V compound but AlN. In our own tests, three new searches in place of the one, with an earlier and less thorough way of following them up, moved 102 barriers by 4 kJ/mol (6%) on average, 13 of them by over 10, and by at most 26. Converging and vibrating the structures again in a triple-zeta basis on every atom moved 21 smaller cases' barriers by 1.2 kJ/mol (1.4%) on average, and by at most 4. The forces leave out the grid's response. Adding it, on a finer grid, moved 34 structures' free energies by 0.3 kJ/mol on average (0.4% of a typical barrier), and by at most 3.", "separate_reactants": {"about": "The zero of every level is the cluster alone at 1 mol/L, and the etchant together with its waters at 1 mol/L, each in the continuum.", "cluster": {"centre": "Ge6", "centre's_charge": 1.8, "centre's_neighbours": [{"atoms": "Ge6–O5", "group": "O(Ge), which leaves", "length_ang": 1.78, "bond_order": 0.73, "charge": -0.94, "hydrogen_bonds_accepted": 0}, {"atoms": "Ge6–O7", "group": "OH", "length_ang": 1.769, "bond_order": 0.79, "charge": -0.87, "hydrogen_bonds_accepted": 0, "angle_from_the_leaving_atom": 110}, {"atoms": "Ge6–O8", "group": "OH", "length_ang": 1.774, "bond_order": 0.78, "charge": -0.88, "hydrogen_bonds_accepted": 0, "angle_from_the_leaving_atom": 110}, {"atoms": "Ge6–O9", "group": "OH", "length_ang": 1.768, "bond_order": 0.79, "charge": -0.87, "hydrogen_bonds_accepted": 0, "angle_from_the_leaving_atom": 111}], "highest_filled_eV": -11.494, "lowest_empty_eV": 0.254}, "etchant_with_its_waters": {"molecules": "H₃PO₄ + H₂O", "highest_filled_eV": -11.222}}, "mechanism": "associative: the centre takes a new group, and the bond breaks afterwards", "lowest_path_found": [{"point": "the reactants' complex", "molecules": "Ge₂H₆O₇ + H₃PO₄ + H₂O", "free_energy_at_25_C_kJ_per_mol": {"ωB97M-V": -7.6, "PBE0-D3(BJ)": -15.9, "r²SCAN-D4": -16.8, "LC-ωPBE-D3(BJ)": -8.2, "ωB97M-V in C-PCM": -7.0}, "energy_without_thermal_terms_by_ωB97M-V_kJ_per_mol": -79.9, "centre": "Ge6", "centre's_charge": 1.79, "centre's_neighbours": [{"atoms": "Ge6–O5", "group": "O(Ge), which leaves", "length_ang": 1.779, "bond_order": 0.73, "charge": -0.94, "hydrogen_bonds_accepted": 0}, {"atoms": "Ge6–O7", "group": "OH", "length_ang": 1.764, "bond_order": 0.81, "charge": -0.85, "hydrogen_bonds_accepted": 0, "angle_from_the_leaving_atom": 109}, {"atoms": "Ge6–O8", "group": "OH", "length_ang": 1.761, "bond_order": 0.81, "charge": -0.88, "hydrogen_bonds_accepted": 0, "angle_from_the_leaving_atom": 113}, {"atoms": "Ge6–O9", "group": "OH", "length_ang": 1.788, "bond_order": 0.72, "charge": -0.83, "hydrogen_bonds_accepted": 1, "angle_from_the_leaving_atom": 108}]}, {"point": "saddle 1", "what": "Between the two ends of its descents, Ge6–O13 forms and H26 moves from O14 to O15.", "unstable_mode_per_cm": "266i", "that_mode_mostly_changes": ["O15–H26", "O14–H26"], "free_energy_at_25_C_kJ_per_mol": {"ωB97M-V": 16.7, "PBE0-D3(BJ)": 12.5, "r²SCAN-D4": 4.7, "LC-ωPBE-D3(BJ)": 18.7, "ωB97M-V in C-PCM": 11.8}, "energy_without_thermal_terms_by_ωB97M-V_kJ_per_mol": -52.9, "centre": "Ge6", "centre's_charge": 1.74, "centre's_neighbours": [{"atoms": "Ge6–O5", "group": "O(Ge), which leaves", "length_ang": 1.811, "bond_order": 0.67, "charge": -0.92, "hydrogen_bonds_accepted": 1}, {"atoms": "Ge6–O7", "group": "OH", "length_ang": 1.782, "bond_order": 0.77, "charge": -0.86, "hydrogen_bonds_accepted": 0, "angle_from_the_leaving_atom": 116}, {"atoms": "Ge6–O8", "group": "OH", "length_ang": 1.836, "bond_order": 0.65, "charge": -0.86, "hydrogen_bonds_accepted": 1, "angle_from_the_leaving_atom": 95}, {"atoms": "Ge6–O9", "group": "OH", "length_ang": 1.803, "bond_order": 0.72, "charge": -0.84, "hydrogen_bonds_accepted": 1, "angle_from_the_leaving_atom": 119}, {"atoms": "Ge6–O13", "group": "O(P)", "length_ang": 2.134, "bond_order": 0.33, "charge": -0.98, "hydrogen_bonds_accepted": 0, "angle_from_the_leaving_atom": 85}], "other_changing_bonds": [{"atoms": "O14–H26", "length_ang": 1.131, "bond_order": 0.5}, {"atoms": "O15–H26", "length_ang": 1.302, "bond_order": 0.33}]}, {"point": "intermediate 1", "what": "an adduct", "molecules": "Ge₂H₈PO₁₁⁻ + H₃O⁺", "free_energy_at_25_C_kJ_per_mol": {"ωB97M-V": 14.2, "PBE0-D3(BJ)": 12.0, "r²SCAN-D4": 3.0, "LC-ωPBE-D3(BJ)": 14.5, "ωB97M-V in C-PCM": 10.0}, "energy_without_thermal_terms_by_ωB97M-V_kJ_per_mol": -59.3, "centre": "Ge6", "centre's_charge": 1.75, "centre's_neighbours": [{"atoms": "Ge6–O5", "group": "O(Ge), which leaves", "length_ang": 1.804, "bond_order": 0.69, "charge": -0.94, "hydrogen_bonds_accepted": 0}, {"atoms": "Ge6–O7", "group": "OH", "length_ang": 1.821, "bond_order": 0.66, "charge": -0.8, "hydrogen_bonds_accepted": 1, "angle_from_the_leaving_atom": 122}, {"atoms": "Ge6–O8", "group": "OH", "length_ang": 1.812, "bond_order": 0.69, "charge": -0.83, "hydrogen_bonds_accepted": 1, "angle_from_the_leaving_atom": 116}, {"atoms": "Ge6–O9", "group": "OH", "length_ang": 1.832, "bond_order": 0.67, "charge": -0.91, "hydrogen_bonds_accepted": 0, "angle_from_the_leaving_atom": 95}, {"atoms": "Ge6–O14", "group": "O(P)", "length_ang": 1.985, "bond_order": 0.41, "charge": -0.97, "hydrogen_bonds_accepted": 0, "angle_from_the_leaving_atom": 86}]}, {"point": "saddle 2", "what": "Between the two ends of its descents, H26 moves from O15 to O7.", "unstable_mode_per_cm": "270i", "that_mode_mostly_changes": ["O15–H26", "O7–H26"], "free_energy_at_25_C_kJ_per_mol": {"ωB97M-V": 11.6, "PBE0-D3(BJ)": 9.0, "r²SCAN-D4": -0.4, "LC-ωPBE-D3(BJ)": 11.0, "ωB97M-V in C-PCM": 7.6}, "energy_without_thermal_terms_by_ωB97M-V_kJ_per_mol": -55.1, "note": "By ωB97M-V, with the thermal terms, it lies under a neighbouring minimum, and so is no barrier from that side.", "centre": "Ge6", "centre's_charge": 1.76, "centre's_neighbours": [{"atoms": "Ge6–O5", "group": "O(Ge), which leaves", "length_ang": 1.796, "bond_order": 0.71, "charge": -0.93, "hydrogen_bonds_accepted": 0}, {"atoms": "Ge6–O7", "group": "OH₂", "length_ang": 1.875, "bond_order": 0.55, "charge": -0.71, "hydrogen_bonds_accepted": 0, "angle_from_the_leaving_atom": 117}, {"atoms": "Ge6–O8", "group": "OH", "length_ang": 1.824, "bond_order": 0.69, "charge": -0.9, "hydrogen_bonds_accepted": 0, "angle_from_the_leaving_atom": 96}, {"atoms": "Ge6–O9", "group": "OH", "length_ang": 1.799, "bond_order": 0.71, "charge": -0.83, "hydrogen_bonds_accepted": 1, "angle_from_the_leaving_atom": 122}, {"atoms": "Ge6–O14", "group": "O(P)", "length_ang": 1.945, "bond_order": 0.45, "charge": -0.96, "hydrogen_bonds_accepted": 0, "angle_from_the_leaving_atom": 88}], "other_changing_bonds": [{"atoms": "O7–H26", "length_ang": 1.147, "bond_order": 0.48}, {"atoms": "O15–H26", "length_ang": 1.282, "bond_order": 0.35}]}, {"point": "intermediate 2", "what": "an adduct", "molecules": "Ge₂H₉PO₁₁ + H₂O", "free_energy_at_25_C_kJ_per_mol": {"ωB97M-V": 8.8, "PBE0-D3(BJ)": 8.2, "r²SCAN-D4": 2.3, "LC-ωPBE-D3(BJ)": 10.9, "ωB97M-V in C-PCM": 10.3}, "energy_without_thermal_terms_by_ωB97M-V_kJ_per_mol": -68.5, "centre": "Ge6", "centre's_charge": 1.75, "centre's_neighbours": [{"atoms": "Ge6–O5", "group": "O(Ge), which leaves", "length_ang": 1.775, "bond_order": 0.72, "charge": -0.94, "hydrogen_bonds_accepted": 0}, {"atoms": "Ge6–O7", "group": "OH", "length_ang": 1.799, "bond_order": 0.71, "charge": -0.82, "hydrogen_bonds_accepted": 1, "angle_from_the_leaving_atom": 121}, {"atoms": "Ge6–O8", "group": "OH", "length_ang": 1.773, "bond_order": 0.79, "charge": -0.86, "hydrogen_bonds_accepted": 0, "angle_from_the_leaving_atom": 117}, {"atoms": "Ge6–O9", "group": "OH₂", "length_ang": 2.062, "bond_order": 0.37, "charge": -0.69, "hydrogen_bonds_accepted": 0, "angle_from_the_leaving_atom": 87}, {"atoms": "Ge6–O10", "group": "O(P)", "length_ang": 1.897, "bond_order": 0.52, "charge": -0.96, "hydrogen_bonds_accepted": 0, "angle_from_the_leaving_atom": 96}]}, {"point": "saddle 3", "what": "Between the two ends of its descents, H25 moves from O7 to O15 and H26 moves from O15 to O5.", "unstable_mode_per_cm": "499i", "that_mode_mostly_changes": ["O15–H26", "O5–H26"], "free_energy_at_25_C_kJ_per_mol": {"ωB97M-V": 32.6, "PBE0-D3(BJ)": 30.4, "r²SCAN-D4": 19.8, "LC-ωPBE-D3(BJ)": 32.7, "ωB97M-V in C-PCM": 27.3}, "energy_without_thermal_terms_by_ωB97M-V_kJ_per_mol": -30.9, "centre": "Ge6", "centre's_charge": 1.75, "centre's_neighbours": [{"atoms": "Ge6–O5", "group": "OH(Ge), which leaves", "length_ang": 1.855, "bond_order": 0.58, "charge": -0.82, "hydrogen_bonds_accepted": 0}, {"atoms": "Ge6–O7", "group": "OH", "length_ang": 1.845, "bond_order": 0.65, "charge": -0.87, "hydrogen_bonds_accepted": 1, "angle_from_the_leaving_atom": 90}, {"atoms": "Ge6–O8", "group": "OH", "length_ang": 1.804, "bond_order": 0.7, "charge": -0.83, "hydrogen_bonds_accepted": 1, "angle_from_the_leaving_atom": 116}, {"atoms": "Ge6–O9", "group": "OH", "length_ang": 1.786, "bond_order": 0.77, "charge": -0.87, "hydrogen_bonds_accepted": 0, "angle_from_the_leaving_atom": 120}, {"atoms": "Ge6–O14", "group": "O(P)", "length_ang": 1.985, "bond_order": 0.43, "charge": -0.96, "hydrogen_bonds_accepted": 0, "angle_from_the_leaving_atom": 83}], "other_changing_bonds": [{"atoms": "O5–H26", "length_ang": 1.182, "bond_order": 0.44}, {"atoms": "O7–H25", "length_ang": 1.782, "bond_order": 0.09}, {"atoms": "O15–H26", "length_ang": 1.238, "bond_order": 0.39}], "other_imaginary_modes_counted_as_real_per_cm": ["43i"]}, {"point": "intermediate 3", "what": "an adduct", "molecules": "Ge₂H₉PO₁₁ + H₂O", "free_energy_at_25_C_kJ_per_mol": {"ωB97M-V": 22.4, "PBE0-D3(BJ)": 22.0, "r²SCAN-D4": 16.1, "LC-ωPBE-D3(BJ)": 24.6, "ωB97M-V in C-PCM": 19.5}, "energy_without_thermal_terms_by_ωB97M-V_kJ_per_mol": -46.8, "centre": "Ge6", "centre's_charge": 1.76, "centre's_neighbours": [{"atoms": "Ge6–O5", "group": "OH(Ge), which leaves", "length_ang": 2.149, "bond_order": 0.29, "charge": -0.78, "hydrogen_bonds_accepted": 0}, {"atoms": "Ge6–O7", "group": "OH", "length_ang": 1.837, "bond_order": 0.65, "charge": -0.84, "hydrogen_bonds_accepted": 1, "angle_from_the_leaving_atom": 172}, {"atoms": "Ge6–O8", "group": "OH", "length_ang": 1.776, "bond_order": 0.78, "charge": -0.86, "hydrogen_bonds_accepted": 0, "angle_from_the_leaving_atom": 86}, {"atoms": "Ge6–O9", "group": "OH", "length_ang": 1.776, "bond_order": 0.78, "charge": -0.86, "hydrogen_bonds_accepted": 0, "angle_from_the_leaving_atom": 83}, {"atoms": "Ge6–O14", "group": "O(P)", "length_ang": 1.817, "bond_order": 0.61, "charge": -0.94, "hydrogen_bonds_accepted": 0, "angle_from_the_leaving_atom": 79}]}, {"point": "saddle 4", "what": "Between the two ends of its descents, Ge6–O5 breaks.", "unstable_mode_per_cm": "35i", "that_mode_mostly_changes": ["O5–Ge6"], "free_energy_at_25_C_kJ_per_mol": {"ωB97M-V": 22.0, "PBE0-D3(BJ)": 21.1, "r²SCAN-D4": 17.2, "LC-ωPBE-D3(BJ)": 24.6, "ωB97M-V in C-PCM": 18.2}, "energy_without_thermal_terms_by_ωB97M-V_kJ_per_mol": -45.6, "note": "By ωB97M-V, with the thermal terms, it lies under a neighbouring minimum, and so is no barrier from that side.", "centre": "Ge6", "centre's_charge": 1.78, "centre's_neighbours": [{"atoms": "Ge6–O5", "group": "OH(Ge), which leaves", "length_ang": 2.548, "bond_order": 0.13, "charge": -0.82, "hydrogen_bonds_accepted": 0}, {"atoms": "Ge6–O7", "group": "OH", "length_ang": 1.8, "bond_order": 0.71, "charge": -0.84, "hydrogen_bonds_accepted": 1, "angle_from_the_leaving_atom": 173}, {"atoms": "Ge6–O8", "group": "OH", "length_ang": 1.763, "bond_order": 0.81, "charge": -0.85, "hydrogen_bonds_accepted": 0, "angle_from_the_leaving_atom": 76}, {"atoms": "Ge6–O9", "group": "OH", "length_ang": 1.764, "bond_order": 0.8, "charge": -0.85, "hydrogen_bonds_accepted": 0, "angle_from_the_leaving_atom": 77}, {"atoms": "Ge6–O14", "group": "O(P)", "length_ang": 1.804, "bond_order": 0.64, "charge": -0.94, "hydrogen_bonds_accepted": 0, "angle_from_the_leaving_atom": 78}]}, {"point": "the products' complex", "molecules": "GeH₅PO₇ + GeH₄O₄ + H₂O", "free_energy_at_25_C_kJ_per_mol": {"ωB97M-V": 6.8, "PBE0-D3(BJ)": -0.3, "r²SCAN-D4": 1.0, "LC-ωPBE-D3(BJ)": 6.9, "ωB97M-V in C-PCM": 21.6}, "energy_without_thermal_terms_by_ωB97M-V_kJ_per_mol": -67.4, "centre": "Ge6", "centre's_charge": 1.81, "centre's_neighbours": [{"atoms": "Ge6–O5", "group": "OH(Ge), which leaves", "length_ang": 3.624, "bond_order": 0, "charge": -0.81, "hydrogen_bonds_accepted": 2}, {"atoms": "Ge6–O7", "group": "OH", "length_ang": 1.759, "bond_order": 0.81, "charge": -0.86, "hydrogen_bonds_accepted": 0}, {"atoms": "Ge6–O8", "group": "OH", "length_ang": 1.775, "bond_order": 0.76, "charge": -0.83, "hydrogen_bonds_accepted": 1}, {"atoms": "Ge6–O9", "group": "OH", "length_ang": 1.746, "bond_order": 0.86, "charge": -0.87, "hydrogen_bonds_accepted": 0}, {"atoms": "Ge6–O14", "group": "O(P)", "length_ang": 1.806, "bond_order": 0.63, "charge": -0.94, "hydrogen_bonds_accepted": 0}]}], "barrier": {"at_25_C_kJ_per_mol": {"ωB97M-V": 40.2, "PBE0-D3(BJ)": 46.3, "r²SCAN-D4": 36.7, "LC-ωPBE-D3(BJ)": 40.9, "ωB97M-V in C-PCM": 34.3}, "range_over_the_methods_kJ_per_mol": 12.0, "that_range_as_percent_of_ωB97M-V's_barrier": 30, "by_ωB97M-V_it_runs": "from the reactants' complex to saddle 3", "its_parts_by_ωB97M-V_kJ_per_mol": {"energy_in_a_vacuum": 38.1, "the_continuum": 10.9, "zero_point_energy": -9.5, "thermal_enthalpy": -0.2, "minus_T_times_entropy": 1.0}, "the_same_rise_by_the_structures'_B3LYP-D4_kJ_per_mol": 48.2}, "rates": [{"celsius": 25, "barrier_by_ωB97M-V_kJ_per_mol": 40.2, "log10_of_the_rate_per_second_with_1_mol_per_L_of_etchant": {"ωB97M-V": 5.7, "PBE0-D3(BJ)": 4.7, "r²SCAN-D4": 6.4, "LC-ωPBE-D3(BJ)": 5.6, "ωB97M-V in C-PCM": 6.8}, "log10_of_the_dilute_rate_constant_from_the_separate_reactants_by_ωB97M-V_L_per_mol_s": 7.1}, {"celsius": 80, "barrier_by_ωB97M-V_kJ_per_mol": 44.8, "log10_of_the_rate_per_second_with_1_mol_per_L_of_etchant": {"ωB97M-V": 6.2, "PBE0-D3(BJ)": 6.0, "r²SCAN-D4": 7.4, "LC-ωPBE-D3(BJ)": 6.2, "ωB97M-V in C-PCM": 7.0}}, {"celsius": 160, "barrier_by_ωB97M-V_kJ_per_mol": 62.4, "log10_of_the_rate_per_second_with_1_mol_per_L_of_etchant": {"ωB97M-V": 5.4, "PBE0-D3(BJ)": 5.7, "r²SCAN-D4": 7.0, "LC-ωPBE-D3(BJ)": 5.4, "ωB97M-V in C-PCM": 6.1}}], "another_path": {"mechanism": "associative: the centre takes a new group, and the bond breaks afterwards", "points": ["the reactants' complex", "saddle 1", "intermediate 1", {"point": "saddle 5", "what": "Between the two ends of its descents, H25 moves from O15 to O5.", "unstable_mode_per_cm": "365i", "that_mode_mostly_changes": ["O5–H25", "O15–H25"], "free_energy_at_25_C_kJ_per_mol": {"ωB97M-V": 33.9, "PBE0-D3(BJ)": 30.9, "r²SCAN-D4": 20.8, "LC-ωPBE-D3(BJ)": 33.8, "ωB97M-V in C-PCM": 33.5}, "energy_without_thermal_terms_by_ωB97M-V_kJ_per_mol": -30.8, "centre": "Ge6", "centre's_charge": 1.74, "centre's_neighbours": [{"atoms": "Ge6–O5", "group": "O(Ge), which leaves", "length_ang": 1.962, "bond_order": 0.45, "charge": -0.86, "hydrogen_bonds_accepted": 1}, {"atoms": "Ge6–O7", "group": "OH", "length_ang": 1.841, "bond_order": 0.66, "charge": -0.91, "hydrogen_bonds_accepted": 0, "angle_from_the_leaving_atom": 178}, {"atoms": "Ge6–O8", "group": "OH", "length_ang": 1.808, "bond_order": 0.71, "charge": -0.85, "hydrogen_bonds_accepted": 1, "angle_from_the_leaving_atom": 84}, {"atoms": "Ge6–O9", "group": "OH", "length_ang": 1.795, "bond_order": 0.74, "charge": -0.88, "hydrogen_bonds_accepted": 0, "angle_from_the_leaving_atom": 85}, {"atoms": "Ge6–O14", "group": "O(P)", "length_ang": 1.852, "bond_order": 0.57, "charge": -0.95, "hydrogen_bonds_accepted": 0, "angle_from_the_leaving_atom": 90}], "other_changing_bonds": [{"atoms": "O5–H25", "length_ang": 1.26, "bond_order": 0.36}, {"atoms": "O15–H25", "length_ang": 1.157, "bond_order": 0.47}]}, "intermediate 3", "saddle 4", "the products' complex"], "barrier_at_25_C_kJ_per_mol": {"ωB97M-V": 41.5, "PBE0-D3(BJ)": 46.9, "r²SCAN-D4": 37.7, "LC-ωPBE-D3(BJ)": 42.0, "ωB97M-V in C-PCM": 40.5}}, "net_reaction": {"about": "That bond's reaction with the neutral reagent, between separate molecules in the continuum with no explicit water, each at 1 mol/L but for water, which is pure. Against eight measured equilibria, ωB97M-V's net reactions are 28 kJ/mol (109%) too favourable for the four in which HF replaces a borate's OH, and 6 (47%) off on average for the rest.", "smiles": "O=P(O)(O)O + [OH][Ge]([OH])([OH])[O][Ge]([OH])([OH])[OH] >> O=P(O)(O)[O][Ge]([OH])([OH])[OH] + [OH][Ge]([OH])([OH])[OH]", "free_energy_at_25_C_kJ_per_mol": {"ωB97M-V": -1.2, "PBE0-D3(BJ)": -1.5, "r²SCAN-D4": -0.5, "LC-ωPBE-D3(BJ)": -1.7, "CCSD(T)": -0.3, "ωB97M-V in C-PCM": 4.0}, "energy_without_thermal_terms_by_ωB97M-V_kJ_per_mol": -1.3}, "other_saddles_or_held_points": {"about": "These are the structures' own B3LYP-D4 energies, with no thermal terms, above the reactants' complex. None is on the paths above.", "list": [{"between": ["the reactants' complex", "intermediate 3"], "is_a_saddle": true, "energy_kJ_per_mol": 74.9, "changing_bonds_ang": ["O–H 1.16", "Ge–O 2.03", "O–H 1.26"]}]}, "starts_in_the_search": 10343, "series": ["Ge–OGe(OH)₃, with OH or F on the centre, in which what changes is the number of F groups on the centre", "Ge(OH)₃ bound to a bridge or a halogen, in which what changes is the group that leaves", "M(OH)₃–OM(OH)₃, in which what changes is the element M", "Ge(OH)₃–OGe(OH)₃ with each etchant"], "structures_ang": {"the separate cluster": ["O -1.713 0.677 0.645", "Ge -0.489 -0.357 1.429", "O 0.066 0.239 2.997", "O -1.063 -1.975 1.843", "O 0.837 -0.387 0.258", "Ge 0.955 0.186 -1.424", "O 2.352 1.255 -1.607", "O -0.570 0.955 -1.904", "O 1.410 -1.136 -2.508", "H -2.595 0.633 1.051", "H 0.411 1.146 2.950", "H -1.401 -2.460 1.071", "H 2.268 2.072 -1.087", "H -1.192 0.974 -1.143", "H 0.725 -1.821 -2.571"], "the reactants' complex": ["O -1.126 -1.130 3.545", "Ge -0.372 -0.732 2.001", "O 1.213 -1.493 2.074", "O -1.242 -1.402 0.589", "O -0.299 1.038 1.828", "Ge 0.488 2.032 0.581", "O 0.393 3.731 1.048", "O 2.213 1.718 0.420", "O -0.285 1.677 -0.992", "O 0.329 -2.270 -1.311", "P 1.529 -1.307 -1.611", "O 2.445 -2.105 -2.611", "O 2.305 -0.921 -0.399", "O 1.001 -0.083 -2.434", "O -2.713 0.507 -0.663", "H -2.022 -0.764 3.638", "H 1.696 -1.354 1.222", "H -1.850 -0.740 0.166", "H -0.517 4.034 1.204", "H 2.362 0.789 0.116", "H -1.208 1.322 -0.893", "H -0.307 -1.959 -0.583", "H 2.023 -2.425 -3.429", "H 0.491 0.613 -1.898", "H -3.176 0.238 -1.473", "H -3.371 0.986 -0.134"], "saddle 1": ["O 2.773 -1.798 -1.530", "Ge 1.202 -1.850 -0.720", "O 1.033 -3.264 0.323", "O -0.002 -1.780 -2.033", "O 0.933 -0.351 0.193", "Ge -0.155 -0.054 1.610", "O 0.579 0.773 3.007", "O -0.003 -1.756 2.279", "O -1.939 -0.144 1.364", "O -0.145 3.983 -0.691", "P -0.143 2.413 -0.592", "O 1.293 1.970 -1.077", "O -0.367 1.916 0.816", "O -1.220 1.998 -1.596", "O -2.144 -0.247 -1.431", "H 3.516 -1.961 -0.924", "H 0.605 -2.938 1.159", "H -0.061 -2.592 -2.563", "H 0.619 1.730 2.848", "H -0.776 -2.013 2.805", "H -2.311 0.752 1.315", "H 0.524 4.441 -0.151", "H 1.477 1.068 -0.701", "H -2.215 -0.384 -0.457", "H -1.424 -0.867 -1.720", "H -1.649 0.954 -1.532"], "intermediate 1": ["O 1.779 2.313 0.113", "Ge 2.274 0.751 0.792", "O 4.028 0.817 1.052", "O 1.581 0.668 2.442", "O 1.952 -0.630 -0.265", "Ge 0.337 -1.150 -0.879", "O -0.506 -0.283 -2.240", "O -0.603 -2.265 0.197", "O 0.988 -2.417 -2.032", "O -2.052 -0.793 1.740", "P -1.559 0.598 1.176", "O -0.992 1.410 2.402", "O -2.689 1.371 0.557", "O -0.392 0.336 0.218", "O -2.550 1.180 -1.946", "H 0.844 2.277 -0.154", "H 4.531 0.687 0.231", "H 1.764 -0.170 2.899", "H -0.390 -0.740 -3.088", "H -0.628 -3.174 -0.142", "H 1.663 -2.969 -1.608", "H -1.607 -1.549 1.244", "H -0.041 1.160 2.591", "H -2.670 1.284 -0.904", "H -3.337 0.725 -2.297", "H -1.724 0.560 -2.100"], "saddle 2": ["O 1.691 2.299 0.004", "Ge 2.269 0.771 0.689", "O 4.040 0.807 0.686", "O 1.639 0.704 2.369", "O 1.922 -0.662 -0.285", "Ge 0.298 -1.231 -0.797", "O -0.499 -0.328 -2.235", "O 0.904 -2.573 -1.874", "O -0.697 -2.340 0.212", "O -1.983 -0.849 1.897", "P -1.580 0.530 1.232", "O -0.947 1.404 2.385", "O -2.755 1.242 0.651", "O -0.449 0.246 0.223", "O -2.471 1.070 -1.996", "H 0.731 2.261 -0.147", "H 4.402 1.518 1.240", "H 1.848 -0.129 2.824", "H -0.512 -0.839 -3.062", "H 1.672 -2.294 -2.397", "H -0.589 -3.274 -0.028", "H -1.592 -1.617 1.386", "H 0.011 1.166 2.546", "H -2.664 1.169 -1.016", "H -3.246 0.633 -2.386", "H -1.441 0.317 -2.122"], "intermediate 2": ["O 1.726 -1.545 0.420", "Ge 1.623 -0.725 -1.163", "O 3.281 -0.345 -1.656", "O 0.869 -1.690 -2.428", "O 0.762 0.776 -0.817", "Ge -0.637 1.208 0.188", "O -1.179 0.126 1.519", "O -1.358 2.803 -0.092", "O 0.717 2.079 1.476", "O -1.951 0.446 -0.948", "P -2.499 -0.976 -1.190", "O -2.503 -1.714 0.209", "O -4.021 -0.828 -1.617", "O -1.816 -1.759 -2.252", "O 2.370 0.299 2.347", "H 2.164 -2.411 0.385", "H 3.348 -0.126 -2.600", "H -0.124 -1.720 -2.356", "H -0.571 0.084 2.274", "H -0.846 3.516 0.322", "H 0.318 2.506 2.254", "H 1.413 1.418 1.832", "H -2.032 -1.174 0.908", "H -4.584 -0.350 -0.984", "H 2.228 -0.444 1.712", "H 3.304 0.543 2.255"], "saddle 3": ["O -0.964 3.514 0.354", "Ge -0.976 1.769 0.636", "O -0.699 1.473 2.345", "O -2.525 1.275 -0.055", "O 0.396 1.151 -0.394", "Ge 0.770 -0.617 -0.813", "O 2.122 -0.059 -1.936", "O 1.834 -1.492 0.352", "O -0.152 -1.453 -2.094", "O -1.302 -1.105 2.906", "P -1.005 -1.869 1.664", "O -2.268 -2.779 1.349", "O 0.201 -2.880 1.795", "O -0.724 -0.961 0.449", "O 1.799 2.539 -1.768", "H -0.321 3.984 0.909", "H -0.919 0.542 2.620", "H -2.579 0.305 -0.112", "H 2.216 -0.645 -2.703", "H 2.734 -1.605 0.004", "H -0.968 -1.835 -1.733", "H 1.309 2.989 -2.478", "H -2.177 -3.361 0.574", "H 1.011 -2.524 1.321", "H 2.176 1.707 -2.164", "H 1.011 1.936 -1.028"], "intermediate 3": ["O -3.025 0.468 2.340", "Ge -1.685 0.592 1.196", "O -2.291 0.812 -0.427", "O -0.547 1.894 1.602", "O -0.888 -1.020 1.411", "Ge 0.520 -1.977 0.099", "O 1.747 -2.568 -1.134", "O -0.855 -2.926 -0.503", "O 1.345 -2.357 1.624", "O 1.958 1.596 -1.559", "P 0.900 0.473 -1.803", "O 1.617 -0.552 -2.749", "O -0.395 0.985 -2.331", "O 0.690 -0.242 -0.417", "O 1.016 3.447 -0.051", "H -3.494 1.310 2.462", "H -1.595 0.900 -1.135", "H -0.142 1.788 2.480", "H 1.565 -3.467 -1.450", "H -1.670 -2.727 -0.015", "H 2.160 -2.855 1.441", "H 1.604 2.380 -0.997", "H 1.786 -1.438 -2.285", "H -1.176 -1.522 2.194", "H 0.410 2.936 0.538", "H 0.446 4.070 -0.529"], "saddle 4": ["O -3.144 0.630 2.367", "Ge -1.749 0.600 1.276", "O -2.281 0.754 -0.385", "O -0.597 1.914 1.632", "O -1.022 -1.014 1.520", "Ge 0.635 -2.122 -0.067", "O 1.757 -2.750 -1.328", "O -0.930 -2.750 -0.581", "O 1.266 -2.561 1.522", "O 1.970 1.647 -1.446", "P 1.034 0.434 -1.725", "O 1.865 -0.461 -2.721", "O -0.314 0.813 -2.227", "O 0.940 -0.371 -0.370", "O 0.818 3.482 -0.101", "H -3.553 1.509 2.436", "H -1.547 0.787 -1.058", "H -0.173 1.835 2.503", "H 1.495 -3.611 -1.694", "H -1.621 -2.449 0.035", "H 2.099 -3.055 1.430", "H 1.516 2.425 -0.941", "H 1.948 -1.408 -2.418", "H -0.865 -1.241 2.452", "H 0.255 2.962 0.524", "H 0.198 4.003 -0.636"], "the products' complex": ["O 1.304 1.311 2.505", "Ge 1.485 2.122 0.960", "O -0.041 2.791 0.312", "O 2.691 3.368 1.289", "O 2.008 1.004 -0.345", "Ge -0.065 -1.747 0.777", "O 1.587 -1.762 0.174", "O 0.007 -1.143 2.444", "O -0.849 -3.302 0.639", "O -1.683 1.533 -1.348", "P -1.180 0.059 -1.556", "O -2.096 -0.714 -2.422", "O 0.267 0.115 -2.175", "O -1.034 -0.499 -0.097", "O -2.313 -3.361 -1.597", "H 0.798 0.462 2.476", "H -0.533 3.311 0.971", "H 2.782 4.011 0.566", "H 1.908 -0.843 0.034", "H -0.856 -1.140 2.894", "H -1.412 -3.357 -0.192", "H -1.099 2.062 -0.725", "H 2.907 1.193 -0.668", "H 0.960 0.504 -1.569", "H -2.297 -2.434 -1.935", "H -3.247 -3.546 -1.412"], "saddle 5": ["O -2.340 1.169 -2.344", "Ge -1.683 -0.215 -1.467", "O -3.061 -1.317 -1.357", "O -0.292 -0.982 -2.297", "O -1.061 0.193 0.141", "Ge 0.302 1.545 0.543", "O 1.538 2.840 0.971", "O 0.104 2.009 -1.193", "O -0.769 2.004 1.908", "O 0.940 -2.239 1.400", "P 1.806 -1.303 0.628", "O 1.837 -1.565 -0.918", "O 3.304 -1.552 1.074", "O 1.527 0.198 0.881", "O -1.430 -1.403 1.910", "H -1.696 1.898 -2.252", "H -2.831 -2.166 -0.943", "H -0.532 -1.552 -3.046", "H 2.360 2.731 0.468", "H 0.675 2.757 -1.427", "H -0.338 2.694 2.436", "H -0.505 -1.822 1.848", "H 1.000 -1.361 -1.447", "H 3.972 -1.001 0.627", "H -1.336 -0.599 1.082", "H -1.492 -0.961 2.774"]}, "run_times": ["search by a learned potential (OrbMol-v2) plus a model of solvation (26 atoms): 529 s on 32 vCPUs (AMD EPYC).", "convergence of saddles, with the descents to their ends, by B3LYP-D4 in C-PCM water, in PySCF, 7 runs (26 atoms): 497 to 2,419 s each on 16 vCPUs (AMD EPYC, Intel Xeon).", "relaxation of the lowest candidates by B3LYP-D4 in C-PCM water, in PySCF, 6 runs (26 atoms): 58 to 800 s each on 16 vCPUs (AMD EPYC).", "vibrations by B3LYP-D4 in C-PCM water, in PySCF, 10 runs (26 atoms): 679 to 1,020 s each on 32 vCPUs (AMD EPYC).", "def2-TZVPD single points in PySCF, in four functionals in SMD water, and in ωB97M-V also in C-PCM and a vacuum, 13 runs (26 atoms): 807 to 1,180 s each on 8 vCPUs (AMD EPYC, Intel Xeon).", "search by a learned potential (OrbMol-v2) plus a model of solvation, 3 runs (11 to 15 atoms): 130 to 210 s each on 16 vCPUs (AMD EPYC).", "relaxation of the lowest candidates by B3LYP-D4 in C-PCM water, in PySCF, 2 runs (14 to 15 atoms): 247 to 366 s each on 8 vCPUs (Intel Xeon).", "vibrations by B3LYP-D4 in C-PCM water, in PySCF, 2 runs (14 to 15 atoms): 235 to 256 s each on 16 vCPUs (AMD EPYC, Intel Xeon).", "relaxation of the lowest candidates by B3LYP-D4 in C-PCM water, in PySCF, 3 runs (8 to 11 atoms): 66 to 184 s each on 4 vCPUs (AMD EPYC, Intel Xeon).", "vibrations by B3LYP-D4 in C-PCM water, in PySCF, 3 runs (8 to 11 atoms): 79 to 162 s each on 4 vCPUs (AMD EPYC).", "search by a learned potential (OrbMol-v2) plus a model of solvation, 2 runs (8 to 9 atoms): 161 to 198 s each on 4 vCPUs (AMD EPYC, Intel Xeon).", "def2-TZVPD single points in PySCF, in four functionals in SMD water, and in ωB97M-V also in C-PCM and a vacuum, 5 runs (8 to 15 atoms): 99 to 336 s each on 4 vCPUs (AMD EPYC)."]}